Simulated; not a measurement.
{"formula": "Er2Mn2O7", "space_group": "Fd-3m", "property": "infrared spectrum", "method": {"name": "r²SCAN+U (U = 1.7 eV on Mn), from the harmonic vibrations at Γ and the Born charges, with those charges from Berry phases, and with the electronic permittivity in HSE06", "program": "our DFT code", "known_error": "In our tests of r²SCAN on 200 measured infrared and Raman lines of 41 crystals, half of the frequencies were within 1.6% and nine in ten within 7%, soft ones worst, but no intensity was compared with a measurement; none of those tests used our PAW files with 4f in the core or was on a magnet."}, "notes": ["By symmetry, the optical modes are A1g + Eg + 4T2g, seen in Raman spectra alone; 7T1u, seen in infrared spectra alone; and 3A2u + 3Eu + 2T1g + 4T2u, seen in neither.", "Only a few kinds of bond are examined in naming a mode's motion, so it may also stretch others.", "The lines are at their harmonic, transverse frequencies. Stability away from Γ wasn't calculated. Intensities are areas, averaged over directions and for a mole of the formula as it's written. A relative one has the largest as 100, and is null where symmetry forbids the line. Only the main shares of the kinetic energy are given.", "The remaining notes are on the crystal's structure and ground state.", "Er is calculated as trivalent, with its 4f electrons held in the core, so their moment and levels are left out. Its PAW file is pslibrary's, regenerated with an added f projector that was set by agreement with VASP.", "In our tests on oxides, the gap in r²SCAN with a U missed measured ones by 0.5 eV on average, and was about as often too wide as too narrow.", "r²SCAN+U can choose the wrong magnetic order, or give one to a crystal that really has none."], "values": {"infrared_active_lines": 7, "strongest_line_cm-1": 450, "its_intensity_km_per_mol": 7456, "total_intensity_km_per_mol": 12273, "highest_polar_longitudinal_frequency_cm-1": 714, "lines": [{"frequency_cm-1": 52, "symmetry": "T2u", "relative_intensity": null, "raman_active": false, "kinetic_energy": "Er 100%"}, {"frequency_cm-1": 99, "symmetry": "Eu", "relative_intensity": null, "raman_active": false, "kinetic_energy": "Er 95%"}, {"frequency_cm-1": 128, "symmetry": "T1u", "relative_intensity": 8, "raman_active": false, "kinetic_energy": "Er 52%, Mn 30%, O 18%"}, {"frequency_cm-1": 151, "symmetry": "T1u", "relative_intensity": 0, "raman_active": false, "kinetic_energy": "Er 77%"}, {"frequency_cm-1": 239, "symmetry": "T2u", "relative_intensity": null, "raman_active": false, "kinetic_energy": "Mn 83%, O 17%"}, {"frequency_cm-1": 269, "symmetry": "A2u", "relative_intensity": null, "raman_active": false, "kinetic_energy": "Er 90%"}, {"frequency_cm-1": 274, "symmetry": "Eu", "relative_intensity": null, "raman_active": false, "kinetic_energy": "O 55%, Mn 41%"}, {"frequency_cm-1": 284, "symmetry": "T1g", "relative_intensity": null, "raman_active": false, "kinetic_energy": "O 100%"}, {"frequency_cm-1": 297, "symmetry": "T1u", "relative_intensity": 7, "raman_active": false, "kinetic_energy": "O 58%, Mn 41%"}, {"frequency_cm-1": 346, "symmetry": "T2g", "relative_intensity": null, "raman_active": true, "kinetic_energy": "O 100%"}, {"frequency_cm-1": 351, "symmetry": "T2u", "relative_intensity": null, "raman_active": false, "kinetic_energy": "O 86%"}, {"frequency_cm-1": 362, "symmetry": "T1u", "relative_intensity": 3, "raman_active": false, "kinetic_energy": "O 63%, Mn 35%"}, {"frequency_cm-1": 369, "symmetry": "A2u", "relative_intensity": null, "raman_active": false, "kinetic_energy": "Mn 66%, O 25%", "motion": "stretches Mn–O"}, {"frequency_cm-1": 391, "symmetry": "Eg", "relative_intensity": null, "raman_active": true, "kinetic_energy": "O 100%"}, {"frequency_cm-1": 450, "symmetry": "T1u", "relative_intensity": 100, "raman_active": false, "kinetic_energy": "O 62%, Mn 32%", "motion": "stretches Mn–O"}, {"frequency_cm-1": 468, "symmetry": "T2g", "relative_intensity": null, "raman_active": true, "kinetic_energy": "O 100%"}, {"frequency_cm-1": 497, "symmetry": "T1u", "relative_intensity": 19, "raman_active": false, "kinetic_energy": "O 85%", "motion": "stretches Mn–O"}, {"frequency_cm-1": 499, "symmetry": "A2u", "relative_intensity": null, "raman_active": false, "kinetic_energy": "O 69%, Mn 30%"}, {"frequency_cm-1": 520, "symmetry": "A1g", "relative_intensity": null, "raman_active": true, "kinetic_energy": "O 100%"}, {"frequency_cm-1": 522, "symmetry": "Eu", "relative_intensity": null, "raman_active": false, "kinetic_energy": "Mn 55%, O 44%", "motion": "stretches Mn–O"}, {"frequency_cm-1": 565, "symmetry": "T1u", "relative_intensity": 28, "raman_active": false, "kinetic_energy": "O 83%, Mn 17%", "motion": "stretches Mn–O"}, {"frequency_cm-1": 587, "symmetry": "T1g", "relative_intensity": null, "raman_active": false, "kinetic_energy": "O 100%", "motion": "stretches Mn–O"}, {"frequency_cm-1": 618, "symmetry": "T2g", "relative_intensity": null, "raman_active": true, "kinetic_energy": "O 100%"}, {"frequency_cm-1": 622, "symmetry": "T2u", "relative_intensity": null, "raman_active": false, "kinetic_energy": "O 97%", "motion": "stretches Mn–O"}, {"frequency_cm-1": 718, "symmetry": "T2g", "relative_intensity": null, "raman_active": true, "kinetic_energy": "O 100%", "motion": "stretches Mn–O"}]}, "structure": {"origin_choice": 2, "cell": {"a": 9.847}, "sites": [["Er", "16c", 0, 0, 0], ["Mn", "16d", 0.5, 0.5, 0.5], ["O", "8a", 0.125, 0.125, 0.125], ["O", "48f", 0.4202, 0.125, 0.125]], "relaxed_in": "r²SCAN+U (U = 1.7 eV on Mn)", "starting_structure": "a measured one from the Crystallography Open Database"}, "measured": ["The measured highest Raman-active phonon that isn't an LO mode is 596 cm⁻¹, by Raman scattering, on a powder (Karoblis et al., Inorganic Chemistry, 2023).", "A measured frequency includes anharmonicity, which a harmonic one leaves out, and a mode that the measurement doesn't see can lie higher."], "ground_state": {"method": "r²SCAN+U", "program": "our DFT code", "energy_above_hull_meV_per_atom": 0, "magnetic_order_without_4f_moments": "ferromagnetic"}, "notes_on_the_results": {"notes": ["Our DFT code puts the error of ε∞ from its k-points at 0.3, or 4.9% of its mean, which is within the 5% that we allow. In our tests HSE06's electronic permittivity was 5% below the measured one in MnO, and 7 to 25% below PBEsol+U's in four oxides.", "The Born charges, as means over directions and each element's atoms, are 3.88 for Er, 4.74 for Mn and −2.46 for O. A line's dipole needn't follow from the mean Born charges, since their principal values run from −4.11 to −1.46 for O. A flat surface's strongest phonon polariton, at which the permittivity is −1, lies at 688 cm⁻¹, and most of its motion is that of lines of higher frequency than the one at 450 cm⁻¹."]}, "run_times": {"this_property": ["Our DFT code, r²SCAN+U finite-difference Γ-point phonons with their ground state (22 atoms, 4×4×4 k-mesh, spin-polarised): 1.8 min on 16 vCPUs (AMD EPYC).", "Our DFT code, r²SCAN+U single point with Berry-phase polarisation (22 atoms, 5×5×5 k-mesh, spin-polarised): 17 s on 4 vCPUs (AMD EPYC).", "Our DFT code, r²SCAN+U single point with Berry-phase polarisation, 6 runs (22 atoms, 5×5×5 k-mesh, spin-polarised): 18 to 33 s each on 16 vCPUs (AMD EPYC), summing to 2.3 min.", "Our DFT code, HSE06 single point (22 atoms, 16 k-points, spin-polarised): 48 s on 16 vCPUs (AMD EPYC).", "Our DFT code, HSE06 DFPT permittivity and Born charges with their ground state (22 atoms, 16 k-points, 32-point k-mesh for the field's response in a reduced basis, 2×2×2 k-mesh for the exact exchange in that response, spin-polarised): 36 min on 16 vCPUs (AMD EPYC).", "Together these used 11 vCPU-hours."]}}